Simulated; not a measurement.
{"formula": "Zn5Te4S", "space_group": "Imm2", "property": "point defect", "of": {"defect": "S on Zn's site", "site": ["Zn", "2a", 0, 0, 0]}, "method": {"name": "HSE06 supercell at one k-point, with the atoms held where r²SCAN+rVV10 left them after a search in PBEsol, and corrected for its size", "program": "VASP 6.6.1, with our DFT code for the band gap and the permittivities, and pydefect 0.10.1 for the correction"}, "notes": ["Charges from +4 to −2 were calculated, in a supercell of 50 atoms whose images lie 10.3 Å apart. There, at one mean-value k-point, away from Γ, VASP relaxed 27 defect structures with PBEsol, and then, with r²SCAN+rVV10, the best at each charge that the defect held. A relaxation stops, often at its first step in the second functional, once it is predicted to gain under 4 meV more in the first or 8 meV in the second, and that gain is counted. One that runs out of steps may have up to 50 meV left. The size correction (after Kumagai and Oba) uses a static permittivity of 10.1 to 10.5 by axis. Of three sites it is on the one that is lowest at a charge of +4, by 0.10 and 0.22 eV in PBEsol. Its other charges were started only there, and on another site its levels may differ.", "Only the nearest neighbours are listed, so longer bonds may be left out.", "The remaining notes are on the crystal's structure and ground state.", "The gap in r²SCAN+rVV10 is typically 20 to 30% too narrow, by our tests.", "With spin–orbit coupling a gap in r²SCAN+rVV10 is usually too narrow, so it needn't be nearer the real one than the gap without."], "caution": "Some of these results are doubtful; see the notes after them.", "values": {"host_band_gap_eV": 1.97, "stable_charges": [0, -2], "further_charges_may_be_stable": true, "transition_levels": [{"charges": "0/-2", "above_valence_band_eV": 1.19, "below_conduction_band_eV": 0.77}]}, "structure": {"cell": {"a": 4.204, "b": 21.059, "c": 5.909}, "sites": [["Zn", "2a", 0, 0, 0], ["Zn", "4d", 0, 0.2007, 0.0522], ["Zn", "4d", 0, 0.4113, 0.0535], ["Te", "4d", 0, 0.0953, 0.2894], ["Te", "4d", 0, 0.3048, 0.2916], ["S", "2b", 0, 0.5, 0.2928]], "relaxed_in": "r²SCAN+rVV10", "starting_structure": "a calculated one, made by putting other elements into a structure from the Materials Project or the Crystallography Open Database and relaxing it with the learned potential PET-OMat"}, "ground_state": {"method": "r²SCAN+rVV10", "program": "our DFT code", "energy_above_hull_meV_per_atom": 30, "magnetic_order": "none"}, "notes_on_the_results": {"notes": ["VASP then ran HSE06 on three of the defect's structures and on the perfect cell, with the atoms held. Those are the states that were stable in r²SCAN or might become so, and the hybrid hasn't tested any other charge. The valence-band top is the perfect cell's highest level, moved by r²SCAN's step from its k-point to the true top, and the gap of 2.0 eV is HSE06's by our DFT code. These values leave out spin–orbit coupling, which narrows the ground state's gap by 0.16 eV.", "As the Fermi level rises through the gap, the defect's charge goes from 0 to −2. (0/−2) lies 1.19 eV above the valence-band top and 0.77 eV below the conduction-band bottom. It takes more than one electron at once, but there the charge −1 lies 0.04 eV higher, so near that a negative U isn't shown. No positive state was found to be stable in the gap.", "Counting from the valence-band top, the study from r²SCAN+rVV10's energies, in the same gap, has (0/−1) at 1.10 eV; (−1/−2) at 1.16 eV.", "At a charge of 0, it has 2 Te at 2.51 Å and 1 S at 2.71 Å, where Zn had 2 S at 2.43 Å and 2 Te at 2.64 Å (of which 1 S is now 3.56 Å away), and lies 0.9 Å off the site. At a charge of −2, it has 1 Zn at 2.31 Å and 1 Te at 2.35 Å, where Zn had 2 S at 2.43 Å and 2 Te at 2.64 Å (of which 1 Te is now 3.66 Å away and 2 S are now 3.25 to 3.44 Å away), and lies 1.7 Å off the site, and one Te atom has moved 0.9 Å away from the defect's site.", "The study in r²SCAN has this doubt. By a count of its electrons it could be a donor, but no run at a positive charge gave a state that is counted. r²SCAN's valence band lies above HSE06's, and may cover a donor level. So any level near that band may be wrong, and a positive charge may be stable."], "on_the_method": {"known_error": "This sort of defect wasn't checked systematically, but donors' levels deeper than 0.1 eV were 0.3 eV from measured ones on average, and anion vacancies' 0.5 eV."}}, "run_times": {"this_property": ["Our DFT code, r²SCAN single point, 2 runs (10 atoms): 11 s (40 k-points) and 23 s (200 k-points) on 4 vCPUs (AMD EPYC).", "Our DFT code, r²SCAN single point with band energies, 3 runs (10 atoms): from 10 s (40 k-points, bands at 8 k-points) to 23 s (40 k-points, bands at 60 k-points) on 4 vCPUs, summing to 46 s.", "Our DFT code, HSE06 single point with band energies (10 atoms, 48 k-points, bands at 1 k-point): 91 s on 16 vCPUs (AMD EPYC).", "Our DFT code, r²SCAN DFPT Γ-point phonons, permittivity and Born charges with their ground state (10 atoms, 64 k-points, 432-point k-mesh for the density and further k-points of its own for the field's response): 7.2 min on 4 vCPUs (Intel Xeon Platinum 8488C).", "pydefect, finite-size charge corrections, 25 runs: 2 to 5 s each on 4 vCPUs, summing to 56 s.", "Its runs, timed or not, include those on the perfect crystal, and the semilocal search for the defect's structures."]}}